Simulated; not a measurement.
{"formula": "CaMg2N2", "space_group": "P-3m1", "property": "elastic stiffness", "method": {"name": "r²SCAN, from the stresses under strains of about 1% with the atoms relaxed, at 0 K", "program": "dft", "known_error": "In our tests of r²SCAN on semiconductors and insulators without moments, the bulk modulus was typically 6% from the measured one (167 crystals), and the shear modulus 4%, mostly too high (57)."}, "notes": ["The constants are the independent ones, in Voigt's notation, with x along a and y in the plane of a and b.", "The first three moduli are a polycrystal's, as Hill's means of Reuss's and Voigt's bounds, and they give the sound speeds and the Debye temperature. The hydrostatic bulk modulus is a single crystal's, in the limit of zero pressure. The minimum conductivity is Cahill's estimate of what vibrations alone would carry in the same solid fully disordered, at high temperature, and isn't the crystal's.", "An elastically stable crystal can still have unstable vibrations.", "The remaining notes are on the crystal's structure and ground state.", "The gap in r²SCAN is typically 20 to 30% too narrow, by our tests."], "structure": {"cell": {"a": 3.53, "c": 6.055}, "sites": [["Ca", "1a", 0, 0, 0], ["Mg", "2d", "1/3", "2/3", 0.3598], ["N", "2d", "1/3", "2/3", 0.733]], "relaxed_in": "r²SCAN", "starting_structure": "a calculated one from the Materials Project"}, "values": {"bulk_modulus_GPa": 111, "shear_modulus_GPa": 82.2, "young_modulus_GPa": 198, "poisson_ratio": 0.2, "elastically_stable": true, "elastic_constants_GPa": {"C11": 232, "C12": 64.8, "C13": 55.9, "C33": 187, "C44": 96.0, "C14": -31.2}, "density_g_per_cm3": 2.97, "hydrostatic_bulk_modulus_GPa": 110, "bulk_modulus_bounds_GPa": [110, 112], "shear_modulus_bounds_GPa": [77.5, 86.8], "universal_anisotropy_index": 0.61, "bulk_over_shear_modulus": 1.35, "young_moduli_along_x_y_z_GPa": [189, 189, 166], "linear_compressibilities_along_x_y_z_per_TPa": [2.66, 2.66, 3.76], "longitudinal_sound_speed_km_per_s": 8.62, "transverse_sound_speed_km_per_s": 5.26, "mean_sound_speed_km_per_s": 5.81, "debye_temperature_K": 735, "minimum_lattice_thermal_conductivity_W_per_m_K": 1.9}, "ground_state": {"method": "r²SCAN", "program": "dft", "energy_above_hull_meV_per_atom": 0, "magnetic_order": "none"}, "run_times": {"this_property": ["r²SCAN relaxation in a fixed cell for the elastic constants, 4 runs (5 atoms, 320 k-points, 4 steps): 21 to 25 s each on 4 vCPUs, summing to 96 s."]}}